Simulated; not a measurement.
{"subject": "A step of wet etching: the Si–O bond of Si(OH)F₂–OSi(OH)₃, attacked in water by H₂F₃⁻, with 3 further water molecules", "context": "The cluster is a free molecule that stands for one site of SiO₂, with no lattice to hold it. The etchant is met in concentrated HF. Clusters and etchants are crossed systematically, so this needn't be a workable etch, and one step's rate isn't a film's etch rate.", "cluster_smiles": "O[Si](O)(O)[O:2][Si:1](O)(F)F", "etchant_smiles": "[F-:3].F.F", "numbered_atoms": "1 is the centre, 2 leaves it, and 3 or an atom like it attacks. Protons on N, O, S and halogens are free to move, so the names are of the starting forms.", "total_charge": -1, "method": {"search": "A learned potential (OrbMol-v2), with a correction for the solvent that we fitted to DFT, searched at random for the complexes, intermediates and saddles, with protons passing directly or by way of the other molecules. It kept only paths on which the named etchant breaks the named bond, though a water may bind the centre too, and which leave the cluster's other bonds whole. So an attack by another of the molecules, on another bond or on a capping group may be faster. Most of that search ran on a quicker network that we taught to copy the potential, which then refined the lowest. All structures are closed shells, so no path by way of radicals, or of the solid's own electrons and holes, was searched.", "structures_and_vibrations": "B3LYP-D4 in PySCF, in a C-PCM continuum of water with SMD's radii (but at least 2 Å for metals), then converged the lowest candidates, followed each saddle downhill to both its ends by relaxations in short steps, and gave the vibrations, by differences of its forces. Its basis is def2-SVP on H to F, and def2-TZVP on heavier atoms without the main groups' f functions, with diffuse functions on N, chalcogens and halogens. Every structure, vibration and energy here is from DFT or beyond. ", "energies": "Final energies are single points by PySCF, in the def2-TZVPD basis with density fitting, in SMD's continuum of water at 25 °C, with SMD18's radii for Br and I and at least 2 Å for each metal. Elements past Kr have def2's scalar-relativistic core potentials, and there is no other relativity, no spin–orbit coupling and no counterpoise correction. The second continuum is C-PCM, with 1.2 times the van der Waals radii (1.32 Å for H, and at least 2.4 Å for metals) and no surface tensions. The values in a vacuum are on the same structures. There most ions with two or more negative charges don't bind their last electrons, which only the basis holds in. CCSD(T) is a composite estimate of its basis limit in a vacuum, with ωB97M-V's solvation energy added: Hartree–Fock in quadruple zeta, MP2's correlation extrapolated from triple and quadruple zeta (both by PySCF), and Psi4's DLPNO-CCSD(T) less its local MP2 in triple zeta, with its normal cut-offs, but for a tight one on pairs and looser ones on triples. The bases are jun-cc-pV(n+d)Z for H, B to F and Al to Cl, cc-pwCVnZ for the d block, and aug-cc-pwCVnZ less its highest diffuse shell for the heavier p block, with core potentials from Cu on. The d block's outer cores and the heavier p block's d shells are correlated, and other cores are frozen. On 14 small reactions of ours, the local approximation was 0.014 eV (0.6% of their mean size) from canonical CCSD(T) on average, and at most 0.04 eV (3%), and bound every complex a little too weakly.", "charges_and_bond_orders": "Charges, Wiberg's bond orders (both in intrinsic atomic orbitals) and frontier levels are ωB97M-V's in SMD. Atoms are numbered by their lines in that point's own structure, and angles are in degrees.", "free_energies": "A free energy adds to each method's energy the zero-point and thermal terms of a rigid rotor and harmonic oscillator, with Grimme's free-rotor entropy for soft modes, at 1 mol/L. Each state is the lowest arrangement that was found for it, with no symmetry number or entropy of conformers, so values are for one bond. Changes of conformer and of hydrogen bonds, the moves of protons away from an intermediate's centre or within the reactants' and products' complexes, and a metal's uptake of water are all taken to be fast.", "barriers_and_rates": "The barrier is the largest rise in free energy along the path, from the separate reactants, their complex, or any intermediate that is reached before that rise's top. B3LYP-D4, with estimated thermal terms, judges which minima off the path are so reached. But where such a minimum seemed deep enough to raise the barrier, and its way in lay within about 30 kJ/mol of that top, ωB97M-V at 25 °C settles it for all methods. Every method's barrier is along the path that is lowest by ωB97M-V, which needn't be its own lowest. Rates are Eyring's, with no tunnelling or recrossing. The continuum is that of pure water at 25 °C at every temperature, which is a rough stand-in for a hot or concentrated bath, and its own entropy is counted in the energy. Bringing molecules together costs a gas's entropy here, so a barrier from the separate reactants probably grows too fast with temperature, by roughly 15 kJ/mol in 100 K, and these rates give no reliable activation energy."}, "known_errors": "These calculations missed their check against measurements, in every method. On 31 measured rates of molecules in water, ωB97M-V's barriers are 13 kJ/mol (17%) off on average, which is over a hundredfold in rate. It orders 49 of 53 clearly different pairs of molecules' rates rightly, but its differences are about as far off as the measured ones are large. Against 19 etch rates of Si, Ge and their compounds, each taken as one site's barrier, it's 27 kJ/mol (30%) off, and orders only 16 of 21 clear pairs rightly, so it doesn't predict selectivities. Its 22 activation energies are 30 kJ/mol (51%) too low on average. No molecule tested an oxidation, fluoride's attack on Si, or any bond of Si or Ge but Si–O, and nothing tested HfO₂, ZrO₂, a low-k film or any III–V compound but AlN. For Si–O bonds, ωB97M-V's barriers are 13 kJ/mol (19%) too high on average for four methylsiloxanes with H₃O⁺ and OH⁻, but 30 (30%) too low against six etch rates of silica. In our own tests, three new searches in place of the one, with an earlier and less thorough way of following them up, moved 102 barriers by 4 kJ/mol (6%) on average, 13 of them by over 10, and by at most 26. Converging and vibrating the structures again in a triple-zeta basis on every atom moved 21 smaller cases' barriers by 1.2 kJ/mol (1.4%) on average, and by at most 4. The forces leave out the grid's response. Adding it, on a finer grid, moved 34 structures' free energies by 0.3 kJ/mol on average (0.4% of a typical barrier), and by at most 3.", "separate_reactants": {"about": "The zero of every level is the cluster alone at 1 mol/L, and the etchant together with its waters at 1 mol/L, each in the continuum.", "cluster": {"centre": "Si6", "centre's_charge": 2.1, "centre's_neighbours": [{"atoms": "Si6–O5", "group": "O(Si), which leaves", "length_ang": 1.592, "bond_order": 0.76, "charge": -1.03, "hydrogen_bonds_accepted": 0}, {"atoms": "Si6–O7", "group": "OH", "length_ang": 1.607, "bond_order": 0.8, "charge": -0.91, "hydrogen_bonds_accepted": 0, "angle_from_the_leaving_atom": 111}, {"atoms": "Si6–F8", "group": "F", "length_ang": 1.597, "bond_order": 0.64, "charge": -0.58, "hydrogen_bonds_accepted": 0, "angle_from_the_leaving_atom": 110}, {"atoms": "Si6–F9", "group": "F", "length_ang": 1.595, "bond_order": 0.65, "charge": -0.57, "hydrogen_bonds_accepted": 0, "angle_from_the_leaving_atom": 109}], "highest_filled_eV": -11.676, "lowest_empty_eV": 0.455}, "etchant_with_its_waters": {"molecules": "HF₂⁻ + HF + 3 H₂O", "highest_filled_eV": -11.493}}, "mechanism": "associative: the centre takes a new group, and the bond breaks afterwards", "lowest_path_found": [{"point": "the reactants' complex", "molecules": "Si₂H₄O₅F₂ + HF₂⁻ + HF + 3 H₂O", "free_energy_at_25_C_kJ_per_mol": {"ωB97M-V": -5.9, "PBE0-D3(BJ)": -12.2, "r²SCAN-D4": -20.2, "LC-ωPBE-D3(BJ)": -1.2, "ωB97M-V in C-PCM": 0.0}, "energy_without_thermal_terms_by_ωB97M-V_kJ_per_mol": -77.2, "centre": "Si6", "centre's_charge": 2.07, "centre's_neighbours": [{"atoms": "Si6–O5", "group": "O(Si), which leaves", "length_ang": 1.595, "bond_order": 0.76, "charge": -1.03, "hydrogen_bonds_accepted": 0}, {"atoms": "Si6–O7", "group": "OH", "length_ang": 1.595, "bond_order": 0.84, "charge": -0.94, "hydrogen_bonds_accepted": 0, "angle_from_the_leaving_atom": 115}, {"atoms": "Si6–F8", "group": "F", "length_ang": 1.606, "bond_order": 0.62, "charge": -0.58, "hydrogen_bonds_accepted": 0, "angle_from_the_leaving_atom": 109}, {"atoms": "Si6–F9", "group": "F", "length_ang": 1.598, "bond_order": 0.64, "charge": -0.58, "hydrogen_bonds_accepted": 0, "angle_from_the_leaving_atom": 110}]}, {"point": "saddle 1", "what": "Between the two ends of its descents, Si6–F11 forms.", "unstable_mode_per_cm": "193i", "that_mode_mostly_changes": ["Si6–F11"], "free_energy_at_25_C_kJ_per_mol": {"ωB97M-V": 16.0, "PBE0-D3(BJ)": 17.1, "r²SCAN-D4": 4.5, "LC-ωPBE-D3(BJ)": 21.8, "ωB97M-V in C-PCM": 25.2}, "energy_without_thermal_terms_by_ωB97M-V_kJ_per_mol": -59.5, "centre": "Si6", "centre's_charge": 2.03, "centre's_neighbours": [{"atoms": "Si6–O5", "group": "O(Si), which leaves", "length_ang": 1.609, "bond_order": 0.73, "charge": -1.02, "hydrogen_bonds_accepted": 0}, {"atoms": "Si6–O7", "group": "OH", "length_ang": 1.626, "bond_order": 0.78, "charge": -0.9, "hydrogen_bonds_accepted": 0, "angle_from_the_leaving_atom": 120}, {"atoms": "Si6–F8", "group": "F", "length_ang": 1.631, "bond_order": 0.58, "charge": -0.61, "hydrogen_bonds_accepted": 0, "angle_from_the_leaving_atom": 102}, {"atoms": "Si6–F9", "group": "F", "length_ang": 1.606, "bond_order": 0.63, "charge": -0.58, "hydrogen_bonds_accepted": 0, "angle_from_the_leaving_atom": 114}, {"atoms": "Si6–F11", "group": "F", "length_ang": 2.277, "bond_order": 0.19, "charge": -0.63, "hydrogen_bonds_accepted": 2, "angle_from_the_leaving_atom": 84}]}, {"point": "intermediate 1", "what": "an adduct", "molecules": "Si₂H₄O₅F₃⁻ + HF₂⁻ + H₃O⁺ + 2 H₂O", "free_energy_at_25_C_kJ_per_mol": {"ωB97M-V": -10.6, "PBE0-D3(BJ)": -6.6, "r²SCAN-D4": -17.4, "LC-ωPBE-D3(BJ)": -2.2, "ωB97M-V in C-PCM": 3.1}, "energy_without_thermal_terms_by_ωB97M-V_kJ_per_mol": -98.3, "centre": "Si6", "centre's_charge": 2.01, "centre's_neighbours": [{"atoms": "Si6–O5", "group": "O(Si), which leaves", "length_ang": 1.652, "bond_order": 0.68, "charge": -1.03, "hydrogen_bonds_accepted": 0}, {"atoms": "Si6–O7", "group": "OH", "length_ang": 1.687, "bond_order": 0.66, "charge": -0.86, "hydrogen_bonds_accepted": 1, "angle_from_the_leaving_atom": 119}, {"atoms": "Si6–F8", "group": "F", "length_ang": 1.712, "bond_order": 0.48, "charge": -0.63, "hydrogen_bonds_accepted": 1, "angle_from_the_leaving_atom": 91}, {"atoms": "Si6–F9", "group": "F", "length_ang": 1.708, "bond_order": 0.51, "charge": -0.64, "hydrogen_bonds_accepted": 0, "angle_from_the_leaving_atom": 93}, {"atoms": "Si6–F10", "group": "F", "length_ang": 1.638, "bond_order": 0.6, "charge": -0.6, "hydrogen_bonds_accepted": 0, "angle_from_the_leaving_atom": 119}]}, {"point": "saddle 2", "what": "Between the two ends of its descents, H19 moves from O13 to O7.", "unstable_mode_per_cm": "538i", "that_mode_mostly_changes": ["O7–H19", "O13–H19"], "free_energy_at_25_C_kJ_per_mol": {"ωB97M-V": 0.1, "PBE0-D3(BJ)": 0.4, "r²SCAN-D4": -13.0, "LC-ωPBE-D3(BJ)": 5.8, "ωB97M-V in C-PCM": 8.8}, "energy_without_thermal_terms_by_ωB97M-V_kJ_per_mol": -74.3, "centre": "Si6", "centre's_charge": 2.03, "centre's_neighbours": [{"atoms": "Si6–O5", "group": "O(Si), which leaves", "length_ang": 1.633, "bond_order": 0.68, "charge": -1.03, "hydrogen_bonds_accepted": 0}, {"atoms": "Si6–O7", "group": "OH", "length_ang": 1.785, "bond_order": 0.51, "charge": -0.8, "hydrogen_bonds_accepted": 1, "angle_from_the_leaving_atom": 94}, {"atoms": "Si6–F8", "group": "F", "length_ang": 1.708, "bond_order": 0.51, "charge": -0.61, "hydrogen_bonds_accepted": 1, "angle_from_the_leaving_atom": 94}, {"atoms": "Si6–F9", "group": "F", "length_ang": 1.634, "bond_order": 0.6, "charge": -0.6, "hydrogen_bonds_accepted": 0, "angle_from_the_leaving_atom": 117}, {"atoms": "Si6–F10", "group": "F", "length_ang": 1.633, "bond_order": 0.59, "charge": -0.6, "hydrogen_bonds_accepted": 0, "angle_from_the_leaving_atom": 120}], "other_changing_bonds": [{"atoms": "O7–H19", "length_ang": 1.241, "bond_order": 0.39}, {"atoms": "O13–H19", "length_ang": 1.182, "bond_order": 0.45}]}, {"point": "intermediate 2", "what": "an adduct", "molecules": "Si₂H₅O₅F₃ + HF₂⁻ + 3 H₂O", "free_energy_at_25_C_kJ_per_mol": {"ωB97M-V": -15.6, "PBE0-D3(BJ)": -12.5, "r²SCAN-D4": -24.6, "LC-ωPBE-D3(BJ)": -7.9, "ωB97M-V in C-PCM": -6.6}, "energy_without_thermal_terms_by_ωB97M-V_kJ_per_mol": -93.4, "centre": "Si6", "centre's_charge": 2.04, "centre's_neighbours": [{"atoms": "Si6–O5", "group": "O(Si), which leaves", "length_ang": 1.614, "bond_order": 0.71, "charge": -1.03, "hydrogen_bonds_accepted": 0}, {"atoms": "Si6–O7", "group": "OH₂", "length_ang": 1.837, "bond_order": 0.45, "charge": -0.73, "hydrogen_bonds_accepted": 0, "angle_from_the_leaving_atom": 94}, {"atoms": "Si6–F8", "group": "F", "length_ang": 1.627, "bond_order": 0.6, "charge": -0.6, "hydrogen_bonds_accepted": 0, "angle_from_the_leaving_atom": 119}, {"atoms": "Si6–F9", "group": "F", "length_ang": 1.627, "bond_order": 0.6, "charge": -0.6, "hydrogen_bonds_accepted": 0, "angle_from_the_leaving_atom": 118}, {"atoms": "Si6–F10", "group": "F", "length_ang": 1.692, "bond_order": 0.53, "charge": -0.6, "hydrogen_bonds_accepted": 1, "angle_from_the_leaving_atom": 95}], "imaginary_modes_counted_as_real_per_cm": ["13i"]}, {"point": "saddle 3", "what": "Between the two ends of its descents, Si6–F11 forms and H21 moves from F11 to O14.", "unstable_mode_per_cm": "81i", "that_mode_mostly_changes": ["Si6–F11"], "free_energy_at_25_C_kJ_per_mol": {"ωB97M-V": 12.2, "PBE0-D3(BJ)": 19.2, "r²SCAN-D4": -1.7, "LC-ωPBE-D3(BJ)": 22.6, "ωB97M-V in C-PCM": 24.3}, "energy_without_thermal_terms_by_ωB97M-V_kJ_per_mol": -74.9, "centre": "Si6", "centre's_charge": 2.02, "centre's_neighbours": [{"atoms": "Si6–O5", "group": "O(Si), which leaves", "length_ang": 1.658, "bond_order": 0.67, "charge": -1.03, "hydrogen_bonds_accepted": 0}, {"atoms": "Si6–O7", "group": "OH₂", "length_ang": 1.823, "bond_order": 0.47, "charge": -0.72, "hydrogen_bonds_accepted": 0, "angle_from_the_leaving_atom": 86}, {"atoms": "Si6–F8", "group": "F", "length_ang": 1.628, "bond_order": 0.59, "charge": -0.61, "hydrogen_bonds_accepted": 0, "angle_from_the_leaving_atom": 106}, {"atoms": "Si6–F9", "group": "F", "length_ang": 1.671, "bond_order": 0.55, "charge": -0.61, "hydrogen_bonds_accepted": 0, "angle_from_the_leaving_atom": 93}, {"atoms": "Si6–F10", "group": "F", "length_ang": 1.649, "bond_order": 0.58, "charge": -0.61, "hydrogen_bonds_accepted": 0, "angle_from_the_leaving_atom": 152}, {"atoms": "Si6–F11", "group": "F", "length_ang": 2.753, "bond_order": 0.08, "charge": -0.63, "hydrogen_bonds_accepted": 2, "angle_from_the_leaving_atom": 78}], "other_changing_bonds": [{"atoms": "F11–H21", "length_ang": 1.235, "bond_order": 0.33}, {"atoms": "O14–H21", "length_ang": 1.129, "bond_order": 0.5}]}, {"point": "intermediate 3", "what": "an adduct", "molecules": "Si₂H₅O₅F₄⁻ + F⁻ + H₃O⁺ + 2 H₂O", "free_energy_at_25_C_kJ_per_mol": {"ωB97M-V": -33.3, "PBE0-D3(BJ)": -19.6, "r²SCAN-D4": -38.9, "LC-ωPBE-D3(BJ)": -22.7, "ωB97M-V in C-PCM": -17.6}, "energy_without_thermal_terms_by_ωB97M-V_kJ_per_mol": -124.9, "centre": "Si6", "centre's_charge": 1.98, "centre's_neighbours": [{"atoms": "Si6–O5", "group": "O(Si), which leaves", "length_ang": 1.723, "bond_order": 0.57, "charge": -1.05, "hydrogen_bonds_accepted": 0}, {"atoms": "Si6–O7", "group": "OH₂", "length_ang": 1.922, "bond_order": 0.38, "charge": -0.7, "hydrogen_bonds_accepted": 0, "angle_from_the_leaving_atom": 88}, {"atoms": "Si6–F8", "group": "F", "length_ang": 1.716, "bond_order": 0.48, "charge": -0.61, "hydrogen_bonds_accepted": 1, "angle_from_the_leaving_atom": 89}, {"atoms": "Si6–F9", "group": "F", "length_ang": 1.71, "bond_order": 0.49, "charge": -0.64, "hydrogen_bonds_accepted": 0, "angle_from_the_leaving_atom": 91}, {"atoms": "Si6–F10", "group": "F", "length_ang": 1.681, "bond_order": 0.53, "charge": -0.64, "hydrogen_bonds_accepted": 0, "angle_from_the_leaving_atom": 95}, {"atoms": "Si6–F11", "group": "F", "length_ang": 1.693, "bond_order": 0.52, "charge": -0.65, "hydrogen_bonds_accepted": 0, "angle_from_the_leaving_atom": 172}]}, {"point": "saddle 4", "what": "Between the two ends of its descents, H21 moves from O15 to O5.", "unstable_mode_per_cm": "384i", "that_mode_mostly_changes": ["O15–H21", "O5–H21"], "free_energy_at_25_C_kJ_per_mol": {"ωB97M-V": -25.6, "PBE0-D3(BJ)": -11.2, "r²SCAN-D4": -34.9, "LC-ωPBE-D3(BJ)": -15.0, "ωB97M-V in C-PCM": -12.2}, "energy_without_thermal_terms_by_ωB97M-V_kJ_per_mol": -112.4, "centre": "Si6", "centre's_charge": 1.99, "centre's_neighbours": [{"atoms": "Si6–O5", "group": "OH(Si), which leaves", "length_ang": 1.868, "bond_order": 0.42, "charge": -0.9, "hydrogen_bonds_accepted": 0}, {"atoms": "Si6–O7", "group": "OH₂", "length_ang": 1.85, "bond_order": 0.44, "charge": -0.72, "hydrogen_bonds_accepted": 0, "angle_from_the_leaving_atom": 87}, {"atoms": "Si6–F8", "group": "F", "length_ang": 1.674, "bond_order": 0.53, "charge": -0.64, "hydrogen_bonds_accepted": 0, "angle_from_the_leaving_atom": 87}, {"atoms": "Si6–F9", "group": "F", "length_ang": 1.682, "bond_order": 0.51, "charge": -0.63, "hydrogen_bonds_accepted": 0, "angle_from_the_leaving_atom": 88}, {"atoms": "Si6–F10", "group": "F", "length_ang": 1.69, "bond_order": 0.52, "charge": -0.62, "hydrogen_bonds_accepted": 1, "angle_from_the_leaving_atom": 89}, {"atoms": "Si6–F11", "group": "F", "length_ang": 1.674, "bond_order": 0.54, "charge": -0.64, "hydrogen_bonds_accepted": 0, "angle_from_the_leaving_atom": 178}], "other_changing_bonds": [{"atoms": "O5–H21", "length_ang": 1.154, "bond_order": 0.47}, {"atoms": "O15–H21", "length_ang": 1.279, "bond_order": 0.36}]}, {"point": "intermediate 4", "what": "an adduct", "molecules": "Si₂H₆O₅F₄ + F⁻ + 3 H₂O", "free_energy_at_25_C_kJ_per_mol": {"ωB97M-V": -27.2, "PBE0-D3(BJ)": -11.2, "r²SCAN-D4": -33.5, "LC-ωPBE-D3(BJ)": -15.3, "ωB97M-V in C-PCM": -15.5}, "energy_without_thermal_terms_by_ωB97M-V_kJ_per_mol": -115.3, "centre": "Si6", "centre's_charge": 1.99, "centre's_neighbours": [{"atoms": "Si6–O5", "group": "OH(Si), which leaves", "length_ang": 1.904, "bond_order": 0.39, "charge": -0.87, "hydrogen_bonds_accepted": 0}, {"atoms": "Si6–O7", "group": "OH₂", "length_ang": 1.842, "bond_order": 0.44, "charge": -0.73, "hydrogen_bonds_accepted": 0, "angle_from_the_leaving_atom": 87}, {"atoms": "Si6–F8", "group": "F", "length_ang": 1.673, "bond_order": 0.53, "charge": -0.64, "hydrogen_bonds_accepted": 0, "angle_from_the_leaving_atom": 87}, {"atoms": "Si6–F9", "group": "F", "length_ang": 1.685, "bond_order": 0.51, "charge": -0.63, "hydrogen_bonds_accepted": 0, "angle_from_the_leaving_atom": 86}, {"atoms": "Si6–F10", "group": "F", "length_ang": 1.673, "bond_order": 0.54, "charge": -0.63, "hydrogen_bonds_accepted": 0, "angle_from_the_leaving_atom": 89}, {"atoms": "Si6–F11", "group": "F", "length_ang": 1.67, "bond_order": 0.54, "charge": -0.64, "hydrogen_bonds_accepted": 0, "angle_from_the_leaving_atom": 177}]}, {"point": "saddle 5", "what": "Between the two ends of its descents, Si6–O5 breaks and H20 moves from O7 to F12.", "unstable_mode_per_cm": "74i", "that_mode_mostly_changes": ["F12–H20", "O7–H20", "O5–Si6"], "free_energy_at_25_C_kJ_per_mol": {"ωB97M-V": -15.6, "PBE0-D3(BJ)": -4.6, "r²SCAN-D4": -23.6, "LC-ωPBE-D3(BJ)": -1.1, "ωB97M-V in C-PCM": -4.2}, "energy_without_thermal_terms_by_ωB97M-V_kJ_per_mol": -95.6, "centre": "Si6", "centre's_charge": 2.05, "centre's_neighbours": [{"atoms": "Si6–O5", "group": "OH(Si), which leaves", "length_ang": 2.986, "bond_order": 0.05, "charge": -0.92, "hydrogen_bonds_accepted": 0}, {"atoms": "Si6–O7", "group": "OH₂", "length_ang": 1.709, "bond_order": 0.6, "charge": -0.78, "hydrogen_bonds_accepted": 0, "angle_from_the_leaving_atom": 75}, {"atoms": "Si6–F8", "group": "F", "length_ang": 1.663, "bond_order": 0.55, "charge": -0.63, "hydrogen_bonds_accepted": 0, "angle_from_the_leaving_atom": 85}, {"atoms": "Si6–F9", "group": "F", "length_ang": 1.694, "bond_order": 0.51, "charge": -0.61, "hydrogen_bonds_accepted": 1, "angle_from_the_leaving_atom": 82}, {"atoms": "Si6–F10", "group": "F", "length_ang": 1.624, "bond_order": 0.6, "charge": -0.6, "hydrogen_bonds_accepted": 0, "angle_from_the_leaving_atom": 177}, {"atoms": "Si6–F11", "group": "F", "length_ang": 1.642, "bond_order": 0.59, "charge": -0.6, "hydrogen_bonds_accepted": 0, "angle_from_the_leaving_atom": 72}], "other_changing_bonds": [{"atoms": "O7–H20", "length_ang": 1.171, "bond_order": 0.45}, {"atoms": "F12–H20", "length_ang": 1.176, "bond_order": 0.37}]}, {"point": "the products' complex", "molecules": "SiHOF₄⁻ + SiH₄O₄ + HF + 3 H₂O", "free_energy_at_25_C_kJ_per_mol": {"ωB97M-V": -24.8, "PBE0-D3(BJ)": -16.4, "r²SCAN-D4": -31.2, "LC-ωPBE-D3(BJ)": -12.7, "ωB97M-V in C-PCM": -14.4}, "energy_without_thermal_terms_by_ωB97M-V_kJ_per_mol": -103.4, "centre": "Si6", "centre's_charge": 2.05, "centre's_neighbours": [{"atoms": "Si6–O5", "group": "OH(Si), which leaves", "length_ang": 4.355, "bond_order": 0, "charge": -0.94, "hydrogen_bonds_accepted": 0}, {"atoms": "Si6–O7", "group": "OH", "length_ang": 1.67, "bond_order": 0.67, "charge": -0.84, "hydrogen_bonds_accepted": 1}, {"atoms": "Si6–F8", "group": "F", "length_ang": 1.675, "bond_order": 0.54, "charge": -0.64, "hydrogen_bonds_accepted": 0}, {"atoms": "Si6–F9", "group": "F", "length_ang": 1.713, "bond_order": 0.49, "charge": -0.62, "hydrogen_bonds_accepted": 1}, {"atoms": "Si6–F10", "group": "F", "length_ang": 1.629, "bond_order": 0.6, "charge": -0.6, "hydrogen_bonds_accepted": 0}, {"atoms": "Si6–F11", "group": "F", "length_ang": 1.632, "bond_order": 0.6, "charge": -0.6, "hydrogen_bonds_accepted": 0}]}], "barrier": {"at_25_C_kJ_per_mol": {"ωB97M-V": 27.8, "PBE0-D3(BJ)": 31.7, "r²SCAN-D4": 24.7, "LC-ωPBE-D3(BJ)": 30.4, "ωB97M-V in C-PCM": 30.9}, "range_over_the_methods_kJ_per_mol": 7.0, "that_range_as_percent_of_ωB97M-V's_barrier": 25, "by_ωB97M-V_it_runs": "from intermediate 2 to saddle 3", "its_parts_by_ωB97M-V_kJ_per_mol": {"energy_in_a_vacuum": 40.8, "the_continuum": -22.3, "zero_point_energy": 1.4, "thermal_enthalpy": -5.3, "minus_T_times_entropy": 13.2}, "the_same_rise_by_the_structures'_B3LYP-D4_kJ_per_mol": 30.9}, "rates": [{"celsius": 25, "barrier_by_ωB97M-V_kJ_per_mol": 27.8, "log10_of_the_rate_per_second_with_1_mol_per_L_of_etchant": {"ωB97M-V": 7.9, "PBE0-D3(BJ)": 7.2, "r²SCAN-D4": 8.5, "LC-ωPBE-D3(BJ)": 7.5, "ωB97M-V in C-PCM": 7.4}}, {"celsius": 80, "barrier_by_ωB97M-V_kJ_per_mol": 29.6, "log10_of_the_rate_per_second_with_1_mol_per_L_of_etchant": {"ωB97M-V": 8.5, "PBE0-D3(BJ)": 7.9, "r²SCAN-D4": 9.1, "LC-ωPBE-D3(BJ)": 7.6, "ωB97M-V in C-PCM": 7.3}}], "another_path": {"mechanism": "associative: the centre takes a new group, and the bond breaks afterwards", "points": ["the reactants' complex", "saddle 1", "intermediate 1", {"point": "saddle 6", "what": "Between the two ends of its descents, Si6–F11 forms, H19 moves from O14 to O15, H20 moves from F12 to O7 and H21 moves from F11 to O14.", "unstable_mode_per_cm": "135i", "that_mode_mostly_changes": ["Si6–F11", "F11–H21", "O14–H21"], "free_energy_at_25_C_kJ_per_mol": {"ωB97M-V": 13.3, "PBE0-D3(BJ)": 23.8, "r²SCAN-D4": 4.8, "LC-ωPBE-D3(BJ)": 23.9, "ωB97M-V in C-PCM": 25.5}, "energy_without_thermal_terms_by_ωB97M-V_kJ_per_mol": -63.2, "centre": "Si6", "centre's_charge": 1.99, "centre's_neighbours": [{"atoms": "Si6–O5", "group": "O(Si), which leaves", "length_ang": 1.688, "bond_order": 0.62, "charge": -1.04, "hydrogen_bonds_accepted": 0}, {"atoms": "Si6–O7", "group": "OH", "length_ang": 1.756, "bond_order": 0.54, "charge": -0.8, "hydrogen_bonds_accepted": 1, "angle_from_the_leaving_atom": 88}, {"atoms": "Si6–F8", "group": "F", "length_ang": 1.647, "bond_order": 0.56, "charge": -0.62, "hydrogen_bonds_accepted": 0, "angle_from_the_leaving_atom": 100}, {"atoms": "Si6–F9", "group": "F", "length_ang": 1.68, "bond_order": 0.54, "charge": -0.62, "hydrogen_bonds_accepted": 0, "angle_from_the_leaving_atom": 92}, {"atoms": "Si6–F10", "group": "F", "length_ang": 1.675, "bond_order": 0.55, "charge": -0.63, "hydrogen_bonds_accepted": 0, "angle_from_the_leaving_atom": 163}, {"atoms": "Si6–F11", "group": "F", "length_ang": 2.416, "bond_order": 0.14, "charge": -0.58, "hydrogen_bonds_accepted": 2, "angle_from_the_leaving_atom": 83}], "other_changing_bonds": [{"atoms": "O7–H20", "length_ang": 1.317, "bond_order": 0.32}, {"atoms": "F11–H21", "length_ang": 1.179, "bond_order": 0.37}, {"atoms": "F12–H20", "length_ang": 1.057, "bond_order": 0.49}, {"atoms": "O14–H19", "length_ang": 1.022, "bond_order": 0.66}, {"atoms": "O14–H21", "length_ang": 1.168, "bond_order": 0.46}, {"atoms": "O15–H19", "length_ang": 1.563, "bond_order": 0.17}], "other_imaginary_modes_counted_as_real_per_cm": ["8i"]}, "intermediate 3", "saddle 4", "intermediate 4", "saddle 5", "the products' complex"], "barrier_at_25_C_kJ_per_mol": {"ωB97M-V": 28.9, "PBE0-D3(BJ)": 36.2, "r²SCAN-D4": 29.4, "LC-ωPBE-D3(BJ)": 31.7, "ωB97M-V in C-PCM": 32.1}}, "net_reaction": {"about": "That bond's reaction with the neutral reagent, between separate molecules in the continuum with no explicit water, each at 1 mol/L but for water, which is pure. Against eight measured equilibria, ωB97M-V's net reactions are 28 kJ/mol (109%) too favourable for the four in which HF replaces a borate's OH, and 6 (47%) off on average for the rest. Against the NBS tables (Wagman et al., J. Phys. Chem. Ref. Data 11, Suppl. 2, 1982), ωB97M-V in SMD hydrates a lone HF 14 kJ/mol (43%) too weakly, and a water 4 kJ/mol (16%) too strongly, which by itself makes the side with HF too high.", "smiles": "F + O[Si](O)(O)O[Si](O)(F)F >> O[Si](F)(F)F + O[Si](O)(O)O", "free_energy_at_25_C_kJ_per_mol": {"ωB97M-V": -22.5, "PBE0-D3(BJ)": -21.0, "r²SCAN-D4": -25.7, "LC-ωPBE-D3(BJ)": -18.8, "CCSD(T)": -22.6, "ωB97M-V in C-PCM": -18.9}, "energy_without_thermal_terms_by_ωB97M-V_kJ_per_mol": -11.9}, "other_saddles_or_held_points": {"about": "These are the structures' own B3LYP-D4 energies, with no thermal terms, above the reactants' complex. None is on the paths above.", "list": [{"between": ["intermediate 3", "an adduct"], "is_a_saddle": true, "energy_kJ_per_mol": 13.1, "changing_bonds_ang": ["O–H 1.18", "O–H 1.18", "F–H 1.16", "O–H 1.58", "O–H 1.24"]}, {"between": ["the products' complex", "an adduct"], "is_a_saddle": true, "energy_kJ_per_mol": 15.8, "changing_bonds_ang": ["O–Si 2.84", "F–H 1.07", "O–H 1.29"]}]}, "starts_in_the_search": 9131, "series": ["Si–OSi(OH)₃, with OH or F on the centre, in which what changes is the number of F groups on the centre", "M(OH)F₂–OM(OH)₃, in which what changes is the element M", "Si(OH)F₂–OSi(OH)₃ with each etchant"], "structures_ang": {"the separate cluster": ["O -1.873 1.685 -0.777", "Si -0.954 0.345 -0.823", "O -0.607 0.201 -2.406", "O -1.655 -0.974 -0.166", "O 0.406 0.544 0.062", "Si 1.476 0.082 1.145", "O 1.828 -1.475 0.961", "F 0.938 0.383 2.619", "F 2.775 0.997 1.005", "H -2.226 1.993 0.071", "H -0.064 -0.541 -2.711", "H -2.493 -1.302 -0.526", "H 2.450 -1.937 1.546"], "the reactants' complex": ["O -1.708 -0.583 -0.901", "Si -0.475 -1.542 -1.354", "O -0.731 -1.961 -2.912", "O -0.392 -2.873 -0.438", "O 0.935 -0.712 -1.210", "Si 1.990 0.435 -1.548", "O 2.647 1.147 -0.281", "F 1.291 1.505 -2.521", "F 3.179 -0.162 -2.433", "F -0.783 2.570 1.290", "F 1.254 1.585 1.789", "F 0.945 -2.646 1.799", "O 0.227 -0.633 2.782", "O -2.143 0.074 1.791", "O -1.510 2.022 -1.303", "H -1.657 0.394 -1.124", "H -0.113 -2.572 -3.341", "H 0.105 -2.830 0.421", "H 2.110 1.331 0.551", "H 0.740 0.146 2.443", "H 0.150 2.143 1.516", "H -0.708 -0.453 2.466", "H 0.624 -1.689 2.259", "H -2.078 -0.262 0.869", "H -1.912 1.018 1.703", "H -0.774 2.231 -1.899", "H -1.212 2.316 -0.415"], "saddle 1": ["O -0.654 -2.076 -0.199", "Si -0.341 -1.162 -1.517", "O -1.695 -0.419 -2.010", "O 0.186 -2.179 -2.684", "O 0.814 -0.075 -1.136", "Si 1.656 1.281 -1.334", "O 2.712 1.762 -0.195", "F 2.742 0.834 -2.465", "F 0.901 2.410 -2.192", "F 1.426 -2.732 1.240", "F 0.215 2.109 0.223", "F 1.916 -0.806 2.379", "O -0.035 0.743 2.237", "O -2.072 -0.762 1.759", "O -2.223 1.863 -0.746", "H 0.122 -2.391 0.335", "H -1.960 0.425 -1.544", "H 0.460 -1.810 -3.538", "H 2.303 2.144 0.597", "H 0.076 1.328 1.382", "H 1.675 -1.817 1.787", "H -0.860 0.154 2.099", "H 0.773 0.119 2.302", "H -2.308 -1.352 2.492", "H -1.678 -1.344 1.065", "H -2.819 1.724 0.007", "H -1.333 2.031 -0.344"], "intermediate 1": ["O 0.586 0.020 2.782", "Si 0.913 -1.095 1.634", "O -0.440 -1.805 1.050", "O 1.803 -2.226 2.414", "O 1.742 -0.375 0.429", "Si 2.172 -0.675 -1.137", "O 0.971 -0.809 -2.314", "F 2.237 1.003 -1.471", "F 2.167 -2.369 -0.916", "F 3.765 -0.762 -1.510", "F -2.268 -0.125 0.079", "F -4.587 -0.696 0.186", "O -1.070 1.822 1.530", "O -1.112 0.730 -1.972", "O 0.121 2.632 -0.839", "H -3.625 -0.461 0.140", "H -1.630 0.331 -1.188", "H 2.222 -2.917 1.881", "H 0.680 -1.722 -2.466", "H 0.002 0.757 2.480", "H 0.998 2.199 -0.899", "H -1.140 -1.227 0.664", "H -1.672 1.193 1.069", "H -0.337 0.103 -2.166", "H -0.661 1.583 -1.574", "H -1.642 2.424 2.031", "H -0.196 2.469 0.082"], "saddle 2": ["O -2.281 -0.553 1.957", "Si -1.459 0.082 0.702", "O -1.948 -0.608 -0.724", "O -1.755 1.678 0.744", "O 0.124 -0.220 0.765", "Si 1.530 -1.002 0.485", "O 2.343 0.457 -0.148", "F 0.934 -2.508 1.024", "F 2.616 -1.036 1.705", "F 1.801 -1.680 -0.976", "F 1.903 2.764 1.301", "F 0.148 3.206 -0.173", "O 1.220 1.632 -1.939", "O -0.559 0.023 -3.015", "O -1.425 -3.089 2.325", "H -2.086 -1.509 2.143", "H -2.899 -0.635 -0.911", "H -1.068 2.292 0.367", "H 1.789 1.009 -1.111", "H 0.717 2.301 -1.393", "H 1.118 2.990 0.666", "H -1.082 -0.282 -2.236", "H 0.539 1.029 -2.378", "H -0.134 -0.775 -3.366", "H 2.387 1.187 0.505", "H -1.910 -3.756 1.814", "H -0.563 -2.997 1.867"], "intermediate 2": ["O 3.022 0.601 0.539", "Si 1.656 -0.216 0.223", "O 1.896 -1.048 -1.167", "O 1.367 -1.230 1.475", "O 0.416 0.814 0.047", "Si -0.849 1.810 -0.053", "O -2.043 0.453 -0.381", "F -1.720 2.098 1.291", "F -1.269 2.375 -1.521", "F 0.041 3.222 0.227", "F -0.473 -3.099 0.770", "F -0.054 -2.921 -1.470", "O -2.363 -1.322 1.472", "O -1.603 -0.974 -2.501", "O 2.719 3.250 0.871", "H -0.286 -3.043 -0.360", "H -1.036 -1.716 -2.184", "H 0.709 -1.946 1.334", "H -1.878 -0.081 -1.231", "H 2.956 1.582 0.687", "H 2.825 3.527 1.794", "H 1.249 -1.753 -1.386", "H -1.694 -2.017 1.268", "H -2.173 -0.223 0.369", "H -1.060 -0.498 -3.149", "H -2.116 -0.979 2.345", "H 1.760 3.336 0.689"], "saddle 3": ["O -3.100 -0.963 -1.339", "Si -1.806 -0.601 -0.399", "O -0.908 -1.940 -0.070", "O -2.489 0.000 0.948", "O -0.810 0.499 -1.068", "Si 0.139 0.686 -2.415", "O 1.154 1.810 -1.401", "F -0.565 1.870 -3.282", "F -0.563 -0.616 -3.192", "F 1.523 0.431 -3.273", "F 1.419 -1.361 -1.093", "F 1.304 1.799 0.998", "O -0.609 0.974 2.624", "O 2.198 -0.587 0.999", "O 0.324 -1.657 2.523", "H -2.917 -1.347 -2.210", "H -0.003 -1.888 -0.480", "H -1.872 0.397 1.616", "H 1.577 -1.048 1.649", "H 1.169 1.814 -0.333", "H 1.865 -0.951 -0.017", "H 0.089 1.389 2.054", "H -0.217 -1.936 1.755", "H 1.925 0.384 1.040", "H -0.810 1.612 3.325", "H 2.042 2.018 -1.734", "H -0.061 -0.788 2.775"], "intermediate 3": ["O -0.935 1.353 -2.193", "Si -1.182 -0.121 -1.477", "O -1.735 -1.101 -2.679", "O -2.358 0.140 -0.375", "O 0.177 -0.653 -0.806", "Si 0.797 -2.197 -0.355", "O 0.291 -1.794 1.456", "F 2.309 -1.466 -0.002", "F -0.732 -2.926 -0.584", "F 1.302 -2.623 -1.900", "F 1.372 -3.643 0.310", "F -1.292 0.081 1.997", "O 0.235 1.972 1.694", "O -0.512 3.348 -0.353", "O 2.518 0.991 1.043", "H -0.293 1.405 -2.918", "H -1.705 -2.047 -2.459", "H -2.053 0.137 0.570", "H -0.700 2.697 -1.073", "H -0.376 -1.056 1.661", "H 2.431 0.084 0.664", "H -0.429 1.182 1.841", "H 3.101 0.894 1.812", "H -1.348 3.818 -0.206", "H -0.087 2.523 0.894", "H 0.063 -2.569 1.993", "H 1.145 1.570 1.445"], "saddle 4": ["O -1.485 1.453 -2.445", "Si -1.506 -0.009 -1.708", "O -1.779 -1.163 -2.833", "O -2.661 0.084 -0.576", "O -0.023 -0.293 -1.014", "Si 0.616 -1.929 -0.378", "O 0.488 -1.217 1.324", "F 2.157 -1.286 -0.499", "F -0.981 -2.423 -0.189", "F 0.632 -2.504 -1.967", "F 1.206 -3.365 0.248", "F -1.607 0.014 1.770", "O -0.850 2.497 1.421", "O 2.497 0.494 1.949", "O 1.121 1.666 -0.137", "H -0.964 1.547 -3.256", "H -1.190 -1.937 -2.783", "H -2.337 0.021 0.371", "H 3.400 0.147 1.877", "H -0.392 -0.709 1.535", "H 0.549 0.629 -0.620", "H -1.563 2.952 0.948", "H 1.765 1.341 0.536", "H 2.461 0.951 2.804", "H -1.198 1.581 1.602", "H 1.245 -0.640 1.606", "H 0.398 2.097 0.414"], "intermediate 4": ["O -1.454 1.415 -2.575", "Si -1.500 0.010 -1.746", "O -1.868 -1.175 -2.805", "O -2.586 0.192 -0.566", "O 0.020 -0.274 -1.101", "Si 0.708 -1.919 -0.432", "O 0.486 -1.220 1.257", "F 2.218 -1.201 -0.470", "F -0.895 -2.431 -0.344", "F 0.847 -2.468 -2.007", "F 1.297 -3.338 0.223", "F -1.596 -0.015 1.767", "O -0.840 2.501 1.514", "O 2.454 0.464 2.009", "O 1.153 1.734 -0.134", "H -0.932 1.464 -3.391", "H -1.799 -2.085 -2.478", "H -2.262 0.091 0.382", "H 3.353 0.100 1.970", "H -0.401 -0.729 1.483", "H 0.532 0.580 -0.722", "H -1.571 2.973 1.089", "H 1.773 1.378 0.540", "H 2.383 0.887 2.880", "H -1.176 1.579 1.663", "H 1.233 -0.646 1.578", "H 0.424 2.131 0.418"], "saddle 5": ["O -3.096 -1.931 0.799", "Si -1.786 -1.159 0.176", "O -0.812 -2.402 -0.216", "O -2.260 -0.283 -1.133", "O -1.101 -0.102 1.209", "Si -0.137 2.563 0.269", "O 0.906 1.432 -0.475", "F 0.865 2.516 1.596", "F -1.239 2.268 -0.983", "F 0.293 4.040 -0.251", "F -1.419 2.804 1.267", "F 2.552 0.083 0.509", "O 0.411 0.034 -2.638", "O 1.082 -0.823 2.566", "O 1.690 -1.877 -1.111", "H -3.879 -1.400 1.005", "H 0.109 -2.228 -0.533", "H -2.022 0.665 -1.133", "H 1.229 -0.274 3.352", "H 1.742 0.801 0.048", "H -0.330 -0.388 1.772", "H 0.894 -0.750 -2.289", "H 2.308 -2.602 -1.289", "H 1.730 -0.497 1.898", "H -0.528 -0.216 -2.582", "H 0.652 0.986 -1.344", "H 2.146 -1.261 -0.491"], "the products' complex": ["O -3.140 -2.289 0.085", "Si -1.906 -1.208 0.106", "O -0.794 -1.517 -1.058", "O -2.685 0.178 -0.264", "O -1.230 -1.244 1.583", "Si 0.134 2.709 0.368", "O 0.979 1.656 -0.614", "F 1.489 2.909 1.331", "F -1.266 2.494 -0.595", "F 0.093 4.304 0.039", "F -0.722 2.194 1.659", "F 2.731 0.197 0.079", "O -0.033 0.485 -2.728", "O 1.230 -0.494 2.360", "O 1.689 -2.314 -0.568", "H -2.950 -3.202 0.347", "H 0.113 -1.866 -0.821", "H -2.179 1.004 -0.404", "H 1.639 -1.233 2.836", "H 1.995 0.868 -0.233", "H -0.302 -0.944 1.780", "H -0.796 0.930 -3.127", "H 1.775 -2.852 0.234", "H 1.854 -0.283 1.639", "H -0.408 -0.288 -2.238", "H 0.537 1.281 -1.439", "H 2.152 -1.477 -0.357"], "saddle 6": ["O -3.378 -0.864 -1.244", "Si -1.985 -0.736 -0.376", "O -1.219 -2.192 -0.351", "O -2.535 -0.315 1.101", "O -0.955 0.383 -0.927", "Si 0.064 0.620 -2.251", "O 1.181 1.425 -1.161", "F -0.631 1.954 -2.924", "F -0.767 -0.528 -3.153", "F 1.335 0.486 -3.333", "F 1.098 -1.406 -1.436", "F 0.627 2.544 0.858", "O -0.596 0.883 2.579", "O 2.383 -0.744 0.412", "O 1.021 -1.304 2.535", "H -3.298 -1.210 -2.144", "H -0.316 -2.135 -0.737", "H -1.884 0.123 1.703", "H 1.871 -0.969 1.267", "H 0.858 2.050 -0.047", "H 1.755 -1.105 -0.503", "H -0.158 1.547 1.994", "H 0.435 -0.515 2.662", "H 2.356 0.227 0.328", "H -0.811 1.347 3.402", "H 1.974 1.784 -1.585", "H 1.574 -1.349 3.331"]}, "run_times": ["search by a learned potential (OrbMol-v2) plus a model of solvation (27 atoms): 761 s on 32 vCPUs (Intel Xeon).", "convergence of saddles, with the descents to their ends, by B3LYP-D4 in C-PCM water, in PySCF, 8 runs (27 atoms): 352 to 1,144 s each on 16 vCPUs (AMD EPYC, Intel Xeon).", "relaxation of the lowest candidates by B3LYP-D4 in C-PCM water, in PySCF, 9 runs (27 atoms): 51 to 579 s each on 16 vCPUs (AMD EPYC, Intel Xeon).", "vibrations by B3LYP-D4 in C-PCM water, in PySCF, 13 runs (27 atoms): 526 to 917 s each on 32 vCPUs (AMD EPYC, Intel Xeon).", "def2-TZVPD single points in PySCF, in four functionals in SMD water, and in ωB97M-V also in C-PCM and a vacuum, 16 runs (27 atoms): 584 to 1,128 s each on 8 vCPUs (AMD EPYC, Intel Xeon).", "search by a learned potential (OrbMol-v2) plus a model of solvation, 2 runs (13 to 14 atoms): 153 to 416 s each on 16 vCPUs (AMD EPYC).", "relaxation of the lowest candidates by B3LYP-D4 in C-PCM water, in PySCF, 5 runs (2 to 14 atoms): 12 to 459 s each on 4 vCPUs (AMD EPYC).", "vibrations by B3LYP-D4 in C-PCM water, in PySCF (13 atoms): 144 s on 16 vCPUs (AMD EPYC).", "vibrations by B3LYP-D4 in C-PCM water, in PySCF, 4 runs (2 to 14 atoms): 7 to 177 s each on 4 vCPUs (AMD EPYC).", "search by a learned potential (OrbMol-v2) plus a model of solvation, 3 runs (2 to 9 atoms): 11 to 208 s each on 4 vCPUs (AMD EPYC).", "def2-TZVPD single points in PySCF, in four functionals in SMD water, and in ωB97M-V also in C-PCM and a vacuum, 5 runs (2 to 14 atoms): 11 to 222 s each on 4 vCPUs (AMD EPYC, Intel Xeon)."]}